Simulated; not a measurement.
{"formula": "TiBr3", "space_group": "P6_3/mcm", "property": "altermagnetism and spin splitting", "method": {"name": "r²SCAN+U+rVV10 (U = 1.4 eV on Ti)", "program": "dft", "known_error": "Its classing of a given order agreed with a second analysis for all 137 antiferromagnets in our tests, so it is as sure as the calculated order and structure."}, "notes": ["The remaining notes are on the crystal's structure and ground state.", "In our tests on five chlorides and bromides, the gap in r²SCAN with a U was up to 1.5 eV too narrow.", "r²SCAN+U+rVV10 can choose the wrong magnetic order, or give one to a crystal that really has none.", "A U can give moments to a compound with one d electron that really has none, as it does the metal SrVO₃, and VO₂, whose ions really pair."], "caution": "Some of these results are doubtful; see the notes after them.", "structure": {"cell": {"a": 6.584, "c": 6.174}, "sites": [["Ti", "2b", 0, 0, 0], ["Br", "6g", 0.315, 0, 0.25]], "relaxed_in": "r²SCAN+U+rVV10 (U = 1.4 eV on Ti)", "starting_structure": "a calculated one from the Materials Cloud three-dimensional crystals database, as copied in the data set Massive Atomic Diversity"}, "values": {"is_altermagnet": false, "largest_spin_moment_within_a_sphere_μB": 0.8, "best_other_order_less_best_altermagnet_meV_per_magnetic_atom": -0.2}, "ground_state": {"method": "r²SCAN+U+rVV10", "program": "dft", "energy_above_hull_meV_per_atom": 20, "magnetic_order": "antiferromagnetic"}, "notes_on_the_results": {"notes": ["In the calculated order, spins are opposed in all of the Ti–Ti pairs at 3.09 Å. The real crystal's pattern can be another.", "It isn't an altermagnet, since a translation takes one spin's atoms to the other's, which makes the two spins' bands the same at every k-point. Of the orders that were searched, the best altermagnet lies within 0.5 meV per Ti of it, which is too close to rank. That compares the best order of each sort on the structure and k-points of the search's rougher runs, and so leaves out what each gains by relaxing.", "The remaining notes are on the crystal's structure and ground state.", "The crystal lies 20 meV per atom above another structure of this formula, a measured one (COD 1535702) in space group P-1."]}}